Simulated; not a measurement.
{"formula": "Li4CrRhO6", "space_group": "P1", "property": "refractive index and optical absorption", "method": {"name": "r²SCAN+U by independent particles, moved to HSE06's gap, without excitons, local fields, phonons or spin–orbit coupling", "program": "dft", "known_error": "We have no test on magnets, and in our tests on 54 other crystals with direct gaps over 1.2 eV, it missed the refractive index measured below the gap by 3% on average."}, "notes": ["The onsets share the error of HSE06's gap. In our tests on 44 magnetic insulators of 3d metals, HSE06 missed the measured gap, mostly an edge of absorption, by 0.7 eV on average, and was usually too wide.", "The remaining notes are on the crystal's structure and ground state.", "r²SCAN+U can choose the wrong magnetic order, or give one to a crystal that really has none.", "With a U, an order of the d orbitals can distort a crystal far more than it really does."], "caution": "Some of these results are doubtful; see the notes after them.", "values": {"refractive_index_at_long_wavelengths": 2.47, "electronic_permittivity": 6.09, "refractive_index_at_589_nm": 3.05, "refractive_index_at_589_nm_by_polarisation": {"nearly perpendicular to the ab plane": 2.48, "at 38° from b": 3.47, "at 12° from a": 3.21}, "birefringence_at_long_wavelengths": 0.448, "birefringence_at_589_nm": 0.993, "abbe_number": null, "onset_of_direct_absorption_at_1_per_μm_eV": 1.86, "onset_above_band_gap_eV": 0.08, "onset_of_direct_absorption_at_10_per_μm_eV": 1.97, "direct_absorption_at_589_nm_per_μm": 26, "efficiency_of_an_ideal_solar_cell_0.5_μm_thick_by_direct_absorption_percent": 24.2}, "structure": {"cell": {"a": 5.006, "b": 5.019, "c": 5.036, "alpha": 70.51, "beta": 80.36, "gamma": 60.82}, "sites": [["Li", "1a", 0, 0, 0], ["Li", "1a", 0.0018, 0.4961, 0.5027], ["Li", "1a", 0.329, 0.3222, 0.0045], ["Li", "1a", 0.6789, 0.6643, 0.0011], ["Cr", "1a", 0.3313, 0.823, 0.503], ["Rh", "1a", 0.6724, 0.167, 0.5026], ["O", "1a", 0.0084, 0.2185, 0.2673], ["O", "1a", 0.0171, 0.7661, 0.7358], ["O", "1a", 0.3498, 0.0638, 0.7286], ["O", "1a", 0.3503, 0.5889, 0.2758], ["O", "1a", 0.6463, 0.4223, 0.7356], ["O", "1a", 0.6465, 0.919, 0.2763]], "relaxed_in": "r²SCAN+U (U = 1 eV on Cr)", "starting_structure": "a calculated one from the Open Quantum Materials Database"}, "ground_state": {"method": "r²SCAN+U", "program": "dft", "energy_above_hull_meV_per_atom": 22, "magnetic_order": "antiferromagnetic"}, "notes_on_the_results": {"notes": ["Every transition is moved up by 1.48 eV, which makes the least direct gap 1.86 eV, as in HSE06. The band gap in HSE06 is 1.78 eV, and without phonons nothing is absorbed between the two.", "The transition across r²SCAN+U's least direct gap is forbidden or nearly so: its Kane energy 2|p|²/m is under 0.01 eV. No transition at that point up to 3.0 eV higher has a mean Kane energy of 1 eV.", "The polarisations' onsets lie close together: their spread, from where one reaches 1 per μm to where all do, is 0.03 eV.", "Up to 9 eV, the mean ε₂, smoothed by 0.1 eV, has peaks of 6.3 at 2.2 eV, 3.2 at 2.9 eV, 3.0 at 4.5 eV and 8.7 at 7.0 eV.", "Light of 589 nm lies above the direct gap, so the index there is the real part of a complex one, which we haven't tested and which can change fast with the wavelength. The mean index doesn't rise from 656 nm to 486, where it is 3.34 and 1.91, so it has no Abbe number.", "Sunlight (AM1.5G) offers 20.3 mA/cm² above the band gap of 1.78 eV, of which a film 500 nm thick on a mirror, with no reflection at its front, absorbs 17.8 by direct transitions. With only the radiative loss of a perfect absorber with that gap, a film's efficiency would be 24.2%. That is as uncertain as the absorption near the edge.", "The shift exceeds the gap that it corrects, so the strength of the absorption near the edge is uncertain. Where that absorption is strong, the index is uncertain too, even at long wavelengths. In a magnet one shift for all transitions is crude, and those within an ion's own shell, which colour many such crystals, are missing.", "HSE06 can hold up moments and open a false gap in a compound of a 4d or 5d metal that is really a metal, as many ruthenates and molybdates are.", "The remaining notes are on the crystal's structure and ground state.", "The crystal's relaxation began in space group C2 with 12 atoms in the primitive cell, and didn't keep that symmetry.", "Against the structure on which the magnetic orders were first compared, the lowest one's relaxation strains the crystal by up to 1.1% and shifts atoms by up to 0.05 Å.", "The crystal has moments on Rh, which has no U, and in our tests on such compounds the gap in r²SCAN+U was typically a third of HSE06's.", "The ground state leaves out spin–orbit coupling, which is strong on Rh, and can change or remove the moments, and with them the order and any gap."]}, "run_times": {"this_property": ["HSE06 single point with band energies (24 atoms, 32 k-points, bands at 6 k-points, spin-polarised): 47 s on 16 vCPUs (AMD EPYC).", "r²SCAN+U single point with independent-particle optics (24 atoms, 240 k-points, 154 bands, k·p interpolation between the k-points, spin-polarised): 1.8 min on 16 vCPUs (AMD EPYC).", "r²SCAN+U single point with independent-particle optics (24 atoms, 240 k-points, 1 k-point for the optics, 47 empty bands, spin-polarised): 3.0 min on 16 vCPUs (Intel Xeon).", "Together these used 89 vCPU-minutes."]}}